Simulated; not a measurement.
{"formula": "CuMnP2O7", "space_group": "C2", "property": "Bader charges", "method": {"name": "r²SCAN+U (U = 1.7 eV on Mn), with Bader's analysis of the density", "program": "our DFT code", "known_error": "In our tests on over 100 crystals, our DFT code's and VASP's mean charges of an element differed by 0.01 e in the median, and by about 0.3 e at most, in perchlorates, where our DFT code's match a calculation with all the electrons."}, "notes": ["Sites are numbered by element in the order of the structure's list, and are given only where an element's atoms differ by 0.05 e or more.", "A Bader charge is not an oxidation state: in a salt it's usually smaller, and in an alloy it also counts how the atoms share the space.", "Our own script averages the atoms' charges, and gives any maximum of the density on a bond between two like atoms of a non-metal or metalloid to those atoms.", "The remaining notes are on the crystal's structure and ground state.", "r²SCAN binds monovalent Cu in oxides too weakly against divalent Cu and the metal, by about 0.1 eV for each Cu atom in our test against measurement. So it makes Cu₂O unstable against CuO and Cu, though the real one is stable.", "r²SCAN+U can choose the wrong magnetic order, or give one to a crystal that really has none."], "caution": "The crystal's structure or ground state is in some doubt; see the notes after the results.", "structure": {"cell": {"a": 6.745, "b": 8.393, "c": 4.53, "beta": 106.49}, "sites": [["Cu", "2a", 0, 0, 0], ["Mn", "2a", 0, 0.3825, 0], ["P", "4c", 0.209, 0.6932, 0.4079], ["O", "2b", 0, 0.6932, 0.5], ["O", "4c", 0.1217, 0.1874, 0.2835], ["O", "4c", 0.2147, 0.8474, 0.2308], ["O", "4c", 0.2144, 0.5466, 0.2183]], "relaxed_in": "r²SCAN+U (U = 1.7 eV on Mn)", "starting_structure": "a calculated one from the Open Quantum Materials Database"}, "values": {"mean_charges_e": {"Cu": 1.3, "Mn": 1.64, "P": 3.9, "O": -1.53}, "charges_of_unlike_sites_e": {"O1": -1.64, "O2": -1.5, "O3": -1.5, "O4": -1.54}, "mean_basin_volumes_Å3": {"Cu": 10.2, "Mn": 10.4, "P": 2.7, "O": 13.8}}, "ground_state": {"method": "r²SCAN+U", "program": "our DFT code", "energy_above_hull_meV_per_atom": 30, "magnetic_order": "antiferromagnetic"}, "notes_on_the_results": {"notes": ["The remaining notes are on the crystal's structure and ground state.", "The crystal lies 30 meV per atom above another structure of this formula, one built by analogy with a form of ZnMnP₂O₇, in space group P2_1/c.", "The crystal has moments on Cu, which has no U, and in our tests on such compounds the gap in r²SCAN+U was typically a third of HSE06's."]}, "run_times": {"this_property": ["Our DFT code, r²SCAN+U single point with Bader charges (22 atoms, 384 k-points, spin-polarised): 96 s on 16 vCPUs (AMD EPYC)."]}}